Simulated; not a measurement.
{"formula": "Fe", "space_group": "Im-3m", "property": "relaxed structure and ground state", "method": {"name": "BEEF-vdW", "program": "VASP 6.6.1", "in_general": "The crystal is relaxed with density functional theory in VASP, a plane-wave PAW code, using BEEF-vdW, a nonlocal van der Waals functional that was trained on molecules, solids and surfaces, with spin. DFT starts from a learned potential's guess (PET-MAD or PET-OMat) where that lies near the starting structure, and from the starting structure too where the guess goes far. A few collinear magnetic orders are tried wherever a moment survives, and the relaxation keeps the starting symmetry unless such an order lowers it. All this is at 0 K, for perfectly ordered crystals, without zero-point energy, spin–orbit coupling or a Hubbard U. VASP gives the energies, forces and stresses, and our own optimiser moves the atoms and the cell, with the stress corrected for the finite cutoff."}, "structure": {"cell": {"a": 2.858}, "sites": [["Fe", "2a", 0, 0, 0]], "relaxed_in": "BEEF-vdW", "starting_structure": "a measured one from the Crystallography Open Database", "before_relaxation": {"space_group": "Im-3m", "cell": {"a": 2.865}, "sites": [["Fe", "2a", 0, 0, 0]]}}, "values": {"volume_Å3_per_atom": 11.67, "density_g_per_cm3": 7.95, "formation_energy_eV_per_atom": 0.0, "band_gap_eV": 0.0, "magnetic_order": "ferromagnetic", "net_spin_moment_μB_per_formula_unit": 2.32, "largest_atomic_spin_moment_μB": 2.39}, "measured": ["Measured at 298 K: a = 2.865 Å (Zhang and Guyot, Physics and Chemistry of Minerals, 1999; COD 9006587). The relaxed volume is 0.7% smaller."], "notes_on_the_results": {"notes": ["Relaxed Fe: space group Im-3m, 1 atom in the primitive cell, 11.67 Å³ per atom, 7.95 g/cm³", "Neighbours: Fe has 14 Fe (8 at 2.47 and 6 at 2.86 Å).", "Formation energy: 0.000 eV per atom, from ferromagnetic bcc Fe (space group Im-3m).", "Magnetism: ferromagnetic, with a net moment of 2.32 μB per formula unit (μ₀M = 2.313 T). The moments within atomic spheres, whose radii are about 0.4 of each atom's shortest bond and so grow with it, are Fe 2.39 μB.", "This is the lowest state found from nine collinear starts. On the structure relaxed from parallel spins, rougher runs with fewer k-points give the states these energies in meV per Fe, by the share of Fe–Fe pairs that are opposed: parallel, 0; 1/4 at 2.47 Å and 1/3 at 2.86 Å, +90; half at 2.47 Å and 1/3 at 2.86 Å, +192; half at 2.47 Å and all at 2.86 Å, +220; all at 2.47 Å and none at 2.86 Å (1.8 μB on Fe), +519. With each relaxed and with the full k-points, the best other state lies 77 meV per Fe higher. The best other state turns over less often than the simplest orders do, as with two layers up and two down, or unevenly, as with one spin in four. The lowest of those simplest orders lies at +251 meV per Fe in the rougher runs. The list leaves out further states, from +251 up.", "Band gap (BEEF-vdW): none, so it is a metal. The density of states at the Fermi level, averaged over about 0.1 eV, is 1.07 per eV per atom. Its spin polarisation is 36%, in favour of the majority spin."]}, "run_times": {"this_calculation": ["VASP, BEEF-vdW single point, 12 runs (light settings): from 9 s (1 atom, 15×15×15 k-mesh) to 79 s (4 atoms, 1,024 k-points, spin-polarised) on 16 vCPUs, summing to 6.4 min.", "The learned potential PET-OMat, finite-difference Hessian to precondition DFT's relaxation, 7 runs: from 9 s (1 atom) to 11 s (2 atoms) on 4 vCPUs (AMD EPYC), summing to 67 s.", "VASP, BEEF-vdW relaxation, 7 runs (spin-polarised): from 67 s (1 atom, 21×21×21 k-mesh, 3 steps) to 17 min (4 atoms, 2,592 k-points, 4 steps) on 16 vCPUs, summing to 38 min.", "VASP, BEEF-vdW single point with band energies (1 atom, 21×21×21 k-mesh, bands at 298 k-points, spin-polarised): 37 s on 16 vCPUs (AMD EPYC).", "Together these used 12 vCPU-hours."]}}